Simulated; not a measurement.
{"title": "Electromigration: the electrons' wind on dissolved Mg as it jumps into a vacancy of Ru", "method": "Plane-wave PAW DFT, at 570 eV with a Fermi–Dirac smearing of 0.1 eV and no spin–orbit coupling, in a cell of 72 sites at the cold lattice. r²SCAN relaxed this named jump's ends, from shaken starts, and its path, by a nudged elastic band of five images, and searched its start and top for lower electronic states. Other routes through the crystal weren't searched here. On a spline through that band, and with no further relaxation, 9 images (half of them by symmetry) gave self-consistent Hamiltonians on 6×6×6 k-points, which the program projected on s, p and d orbitals on 2×2×2. The highest energy is that of a parabola through the top three. The wind is from our own script, and not from that program. It sets each Hamiltonian into the infinite crystal, solves for the scattered waves at the Fermi level (broadened by 0.06 eV) to all orders, fills them as a current would with one relaxation time for all, and sums their work on the atom and its yielding neighbours. Between images it interpolates the Hamiltonians by a cubic, and takes more points of that wherever the force peaks. PBEsol, RPBE and LAK take the same path, scaled to each one's own volume of the crystal, and start from the same spin state. This is a jump in the bulk, whereas atoms in a thin line mostly move along its boundaries and faces. LAK's energies aren't given.", "our tests": "From cells of 64 sites to ones of 108 or 125, r²SCAN's K changed by 1 to 11% for the own atoms of Al, Cu and Mo, by 9 µΩ·cm (over half of a value near zero) for Rh's, and by 40% for Ni in NiAl. From about 100 sites to twice as many, it changed by 7% for that jump and by 4% for one of Al in CuAl2. Twice as many images changed it by 2% or less for Mn in Cu and Nb in Al3Nb, by 3 and 12 µΩ·cm (17% and nearly all, of values near zero) for Ir in IrAl and Rh in RhSi, and by 6 to 48% for Co in Cu, Rh, Ir, W and Co2Si, whose electronic state seems to switch on the way. A band of 11 images changed it by at most 5% in five crooked jumps, and twice the broadening raised Mo's by 11%. On unrelaxed jumps in PBEsol, a rough second route through the program's own linear response gave the force at the top within about 15% in Cu and Al and 35% in Mo. The single relaxation time is untested, and matters most where electrons and holes nearly cancel.", "lab check": "This method missed its lab check. Against 14 firmly measured effective charges times resistivities, nearly all in noble or simple metals, the main method had the wrong sign in 1 (sodium, whose cold cell distorted), and erred by a factor of 1.7 on average, with a wrong sign counted as tenfold. Against 14 less certain ones it had the wrong sign in 4, and the factor was 3.3. In transition metals its sign was wrong in 3 of 4. Most measurements include the direct force, and laboratories differ severalfold. We found none for Ru, Mo, Rh, Ir, W or a compound.", "host": {"formula": "Ru", "structure": "hcp", "space group": "P6_3/mmc (194)", "a, b and c in r²SCAN, Å": [2.705, 2.705, 4.264]}, "jump": {"sites": "from the Ru site to another", "length, Å": 2.7, "in units of a, b and c": [1.0, 1.0, 0.0], "its path, in r²SCAN": "With its copies this jump leads only within layers."}, "result": {"about": "K is the current's work over the whole jump, divided by the jump's length, the charge e and the current density. It's negative where the atom is pushed along the electrons' flow, towards the anode, and K over the metal's resistivity is the wind's part of this jump's effective charge Z*. The field's direct force isn't in it. An element's measured Z* combines all the jumps that carry it through the crystal, and a solute's also has the flow of vacancies around it.", "the wind's coefficient K, in µΩ·cm, for a current along the jump": {"r²SCAN": 35, "PBEsol": 35, "RPBE": 36, "LAK": 36}, "K with the Fermi level 0.05 eV lower and higher, in r²SCAN": [36, 35], "direction": "As calculated, with the current along the jump, the wind pushes it against the electrons' flow in each method, and their range is 3% of their mean. K's real sign may be the opposite, since this method often had the wrong sign against the few, uncertain measurements in transition metals.", "the size of its mean force at 10 MA/cm², in r²SCAN, eV/µm": 0.035, "the highest energy over the start, with no current, eV": {"r²SCAN": 0.76, "PBEsol": 0.78, "RPBE": 0.72}, "rates": {"about": "The common logarithm of (kT/h) exp(−E/kT), per second, for this jump once the vacancy is there, with the highest energy as E. The prefactor is assumed, so it may be a power of ten or two off. In our tests, larger cells changed such barriers by up to 7%, or by up to about 2.5 powers of ten at 105 °C.", "105 °C": {"r²SCAN": 2.8, "PBEsol": 2.5, "RPBE": 3.3}, "400 °C": {"r²SCAN": 7.5, "PBEsol": 7.3, "RPBE": 7.8}}}, "along the path, in r²SCAN": {"the atom's progress along the jump at each image, Å": [0.12, 0.41, 0.72, 1.04, 1.35, 1.67, 1.99, 2.3, 2.59], "energy at each image, eV": [0.0, 0.13, 0.4, 0.66, 0.76, 0.66, 0.4, 0.13, 0.0], "K in each stretch between images, µΩ·cm": [64, 47, 28, 18, 18, 28, 47, 64], "its nearest atoms in r²SCAN, Å": {"at the start": ["2 Ru at 2.66", "2 Ru at 2.68", "1 Ru at 2.69", "1 Ru at 2.72", "2 Ru at 2.74", "1 Ru at 2.77", "1 Ru at 2.79", "1 Ru at 2.87"], "at the top": ["1 Ru at 2.43", "2 Ru at 2.49", "1 Ru at 2.55", "4 Ru at 2.89"]}, "the whole defect's resistivity, µΩ·cm per at.%": {"by our script, with Ziman's formula, along the jump": {"at the start": 10.9, "at the middle image": 11.4}, "at the start, as a mean over directions": {"by that formula": 11.8, "by the program's own solver, in r²SCAN": 11.4}}}, "series": ["The electrons' wind on dissolved Mg in conductors for wiring", "The electrons' wind on atoms that jump 2.70 Å into a vacancy of Ru"], "structures, in r²SCAN": {"crystal": {"primitive vectors, Å": [[2.7045, 0.0, 0.0], [-1.3523, 2.3422, 0.0], [0.0, 0.0, 4.2635]], "atoms, Å": ["Ru 0 1.5615 1.0659", "Ru 1.3523 0.7807 3.1976"], "supercell, in primitive vectors": [[2, 4, 0], [-4, -2, 0], [0, 0, 3]]}, "the jump's two sites, Å": [[0.0, 1.5615, 1.0659], [1.3523, 3.9036, 1.0659]], "the atom and its nearest at the start, from its first site": ["Mg 0.054 0.105 0", "Ru -0.002 1.605 2.202", "Ru -0.002 1.605 -2.202", "Ru 1.366 -0.769 2.167", "Ru 1.366 -0.77 -2.167", "Ru -1.383 2.38 -0.001", "Ru 2.769 -0.01 0", "Ru -1.354 -0.795 2.171", "Ru -1.354 -0.794 -2.171", "Ru -2.716 0.001 0", "Ru 1.354 -2.36 0", "Ru -1.371 -2.385 0", "Ru 2.659 1.57 2.114", "Ru 2.659 1.57 -2.114", "Ru -2.703 1.552 2.131", "Ru -2.704 1.551 -2.131", "Ru -0.002 -3.11 2.122", "Ru -0.002 -3.111 -2.122", "Ru -0.001 0.004 4.258", "Ru -0.001 0.004 -4.258"], "the atom and its nearest at the top, from its first site": ["Mg 0.783 1.113 0", "Ru 2.882 -0.102 0", "Ru -0.065 1.599 2.288", "Ru -0.064 1.6 -2.288", "Ru -1.427 2.387 0", "Ru 2.676 1.56 2.132", "Ru 2.677 1.559 -2.133", "Ru 1.34 -0.755 2.131", "Ru 1.341 -0.756 -2.132", "Ru 4.037 2.342 0", "Ru 1.345 -2.324 0", "Ru 1.368 3.857 -2.12", "Ru 1.368 3.857 2.121", "Ru -1.306 -0.773 -2.122", "Ru -1.306 -0.773 2.123", "Ru 0.03 4.658 -0.001", "Ru -2.666 -0.01 0", "Ru 2.724 4.7 0", "Ru -1.355 -2.365 0"]}, "run_times": ["r²SCAN relaxation of the perfect crystal (2 atoms): 9 s on 8 vCPUs (AMD EPYC).", "r²SCAN relaxations and nudged elastic band in the DFT code (71 atoms): 10,445 s on 16 vCPUs (Intel Xeon).", "r²SCAN single points along a jump, with their models in local orbitals, in the DFT code (71 atoms): 2,696 s on 16 vCPUs (Intel Xeon 6975P-C).", "PBEsol stresses of the perfect crystal, for its volume, in the DFT code (2 atoms): 14 s on 8 vCPUs (AMD EPYC).", "PBEsol single points along a jump, with their models in local orbitals, in the DFT code (71 atoms): 3,740 s on 16 vCPUs (AMD EPYC 9755).", "RPBE stresses of the perfect crystal, for its volume, in the DFT code (2 atoms): 15 s on 8 vCPUs (AMD EPYC).", "RPBE single points along a jump, with their models in local orbitals, in the DFT code (71 atoms): 1,761 s on 16 vCPUs (AMD EPYC).", "LAK stresses of the perfect crystal, for its volume, in the DFT code (2 atoms): 19 s on 8 vCPUs (AMD EPYC).", "LAK single points along a jump, with their models in local orbitals, in the DFT code (71 atoms): 5,610 s on 16 vCPUs (Intel Xeon).", "r²SCAN residual resistivity in the DFT code (71 atoms): 711 s on 16 vCPUs (Intel Xeon)."]}